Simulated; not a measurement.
{"formula": "MgNiCuGa", "space_group": "F-43m", "property": "Bader charges", "method": {"name": "r²SCAN, with Bader's analysis of the density", "program": "our DFT code", "known_error": "In our tests on over 100 crystals, our DFT code's and VASP's mean charges of an element differed by 0.01 e in the median, and by about 0.3 e at most, in perchlorates, where our DFT code's match a calculation with all the electrons."}, "notes": ["A Bader charge is not an oxidation state: in a salt it's usually smaller, and in an alloy it also counts how the atoms share the space.", "Our own script averages the atoms' charges, and gives any maximum of the density on a bond between two like atoms of a non-metal or metalloid to those atoms.", "Electrons between the atoms, as in an electride, count as an atom's unless the density has a maximum there."], "structure": {"cell": {"a": 5.939}, "sites": [["Mg", "4a", 0, 0, 0], ["Ni", "4c", 0.25, 0.25, 0.25], ["Cu", "4d", 0.75, 0.75, 0.75], ["Ga", "4b", 0.5, 0.5, 0.5]], "relaxed_in": "r²SCAN", "starting_structure": "a calculated one from the Open Quantum Materials Database"}, "values": {"mean_charges_e": {"Mg": 1.59, "Ni": -0.83, "Cu": -0.6, "Ga": -0.17}, "mean_basin_volumes_Å3": {"Mg": 5.1, "Ni": 16.3, "Cu": 15.5, "Ga": 15.5}}, "ground_state": {"method": "r²SCAN", "program": "our DFT code", "energy_above_hull_meV_per_atom": 84, "magnetic_order": "none"}, "run_times": {"this_property": ["Our DFT code, r²SCAN single point with Bader charges (4 atoms, 16×16×16 k-mesh): 12 s on 4 vCPUs (AMD EPYC)."]}}